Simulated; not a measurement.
{"material": "amorphous Ge₂₆Se₆₁S₁₃", "nominal_atomic_percent": {"Ge": 26.0, "S": 13.0, "Se": 61.0}, "how_its_cells_were_made": "A learned potential (a NEP) cooled 6 melts of about 100 atoms (starting temperature 1200 K) at 0.7 K/ps, under 0.3 GPa, and another, PET-MAD, annealed them. VASP, in r²SCAN+rVV10 without spin, then relaxed each glass's atoms and volume at 0 K. The melts were cooled under a load, which was chosen to bring six trial glasses near their measured densities. So fast a quench leaves more disorder than a real glass has, and the composition may really crystallise or unmix.", "cell": "Number 4 of 6. One cell's values scatter about the glass's.", "atoms_in_the_cell": {"Ge": 26, "S": 13, "Se": 61}, "structure": {"method": "A learned potential's quench, last relaxed in r²SCAN+rVV10 by our DFT code.", "cubic_cell_side_angstrom": 14.531, "positions_angstrom": {"Ge": [[0.32, 2.16, 13.61], [10.71, 5.04, 7.82], [3.63, 3.81, 12.31], [4.16, 5.54, 10.04], [7.86, 13.5, 10.83], [10.91, 7.98, 8.64], [9.28, 7.22, 13.25], [5.71, 11.2, 9.21], [13.26, 11.68, 5.06], [8.31, 13.58, 14.28], [6.09, 14.27, 2.23], [4.63, 13.61, 5.5], [9.16, 11.41, 8.16], [10.64, 13.22, 5.38], [13.58, 4.42, 1.28], [6.53, 6.03, 12.64], [8.16, 7.47, 2.87], [5.6, 2.25, 4.52], [2.2, 1.54, 5.5], [4.28, 8.49, 2.62], [1.01, 10.11, 3.74], [1.21, 6.7, 2.47], [1.55, 10.69, 10.85], [0.27, 13.86, 11.2], [0.99, 3.74, 7.9], [8.55, 4.7, 4.81]], "S": [[4.81, 3.42, 10.43], [10.48, 13.96, 13.84], [7.3, 1.06, 14.15], [4.41, 13.33, 3.28], [5.55, 11.67, 6.1], [8.93, 6.89, 4.91], [2.87, 2.87, 7.14], [7.53, 10.01, 8.72], [5.78, 6.9, 10.71], [4.9, 10.3, 11.1], [5.81, 0.83, 6.23], [0.63, 5.8, 0.51], [7.03, 1.63, 2.97]], "Se": [[11.14, 11.31, 4.06], [9.78, 8.84, 1.73], [6.22, 4.42, 5.29], [13.58, 2.88, 6.81], [14.0, 14.51, 13.34], [9.05, 6.5, 8.66], [6.44, 9.01, 3.44], [7.11, 7.96, 13.93], [9.95, 12.71, 9.99], [9.27, 4.09, 2.65], [0.25, 5.55, 4.29], [10.97, 1.51, 9.06], [12.0, 0.27, 2.49], [11.84, 3.7, 9.44], [3.41, 2.33, 3.61], [12.66, 5.2, 3.31], [2.25, 5.56, 11.47], [3.26, 9.19, 10.12], [13.18, 12.19, 10.66], [0.25, 8.78, 1.98], [3.49, 6.29, 3.02], [0.77, 9.56, 12.81], [7.28, 12.15, 12.7], [3.92, 11.0, 14.36], [10.03, 3.47, 6.18], [6.06, 13.51, 9.31], [5.1, 4.64, 13.97], [3.76, 8.69, 0.32], [3.62, 6.2, 7.83], [14.42, 0.85, 9.41], [2.12, 12.0, 0.83], [7.81, 12.66, 1.87], [4.11, 10.74, 7.53], [3.31, 10.01, 4.16], [0.18, 2.33, 1.44], [11.82, 8.35, 10.82], [8.57, 12.99, 6.47], [7.67, 5.49, 1.64], [11.43, 13.03, 1.08], [14.36, 9.72, 5.79], [12.65, 13.33, 6.66], [14.46, 10.95, 9.13], [0.93, 2.88, 10.14], [14.5, 1.93, 4.83], [13.59, 3.81, 12.43], [10.85, 7.13, 0.53], [2.43, 13.82, 6.29], [0.26, 12.33, 3.36], [12.39, 6.66, 7.3], [11.93, 4.14, 14.14], [1.28, 6.14, 7.96], [8.05, 1.32, 11.26], [8.67, 1.81, 9.03], [0.13, 11.39, 14.03], [2.6, 1.81, 13.02], [10.21, 0.56, 3.98], [8.69, 5.09, 12.33], [5.26, 0.37, 0.1], [2.42, 12.85, 11.31], [9.79, 9.03, 11.78], [10.78, 9.92, 7.28]]}}, "density": {"method": "The volume that VASP's r²SCAN+rVV10 gave after the learned potential's quench.", "known_error": "It was about 4% under the measured density in 32 chalcogenide glasses and films.", "g_per_cm3": 3.85}, "thermal_conductivity": {"method": "Calculated by the harmonic theory of Allen and Feldman, in r²SCAN+rVV10 without spin, by our plane-wave PAW DFT code. That relaxed the cell's atoms again at its volume, to 0.003 eV/Å, and found its force constants by perturbation theory, at 300 eV and Γ. They were interpolated to 4×4×4 wavevectors, with the long-ranged forces of the Born charges. A mode's diffusivity sums its couplings to the others by the heat flux, and we gave that sum's delta function a Gaussian's standard deviation of 0.44 meV, which is four spacings of the lower half of the modes. The modes have Bose–Einstein statistics, and the structure is frozen at every temperature. Anharmonicity, the long free paths of sound waves, any electrons' heat and a film's interfaces are left out.", "known_error": "It usually reads low, and it failed its check on changes. For about 35 chalcogenide glasses and films at room temperature, it gave a median of about 0.75 of the measured value, and 0.6 to 1.15 for eight in ten. Most bulk selenides read about 0.7, as did Ge₂Sb₂Te₅, the best-measured film, while one laboratory's films and two Te-rich glasses mostly read high. It followed the changes among bulk Ge–Ga–Se glasses, but among like tellurides it did worse than assuming none. Other temperatures are unchecked, and many such glasses soften or crystallise below 600 K.", "at_300_k_w_per_m_k": 0.131, "along_x_y_and_z_at_300_k_w_per_m_k": [0.124, 0.123, 0.146], "by_temperature_w_per_m_k": {"100 K": 0.117, "150 K": 0.124, "200 K": 0.128, "250 K": 0.13, "300 K": 0.131, "400 K": 0.132, "500 K": 0.133, "600 K": 0.133}}, "dielectric_response": {"method": "Perturbation theory in r²SCAN+rVV10 by our DFT code, on one shifted k-point, with the ions' part from the harmonic modes at Γ. One soft mode can dominate that part in a cell.", "known_error": "These weren't checked against measurements, and defect levels in a quenched cell's gap can inflate them. In 99 chalcogenide cells the electronic constant was a median 6% above that of a method in VASP, and the static one 9%.", "electronic_dielectric_constant": 5.61, "static_dielectric_constant": 7.31, "mean_born_charges_e": {"Ge": 2.39, "S": -1.28, "Se": -0.75}}, "run_times": ["r²SCAN+rVV10 relaxation, perturbation theory with a field and Allen–Feldman sums in our DFT code (100 atoms): 966 s on 16 vCPUs (AMD EPYC)."]}